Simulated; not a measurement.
{"formula": "LaTiGe3", "space_group": "P6_3/mmc", "property": "surface energy and work function", "of": {"face": "(1 0 -1 1)", "terminations": ["half a plane of Ge, with Ti at 0.21 Å beneath it as cut", "half a plane of Ge, with Ge at 1.21 Å beneath it as cut"]}, "method": {"name": "r²SCAN on a slab", "program": "dft", "known_error": "In our r²SCAN tests, work functions were 0.2 eV too low on average and up to 0.7 (37 faces of 16 crystals), and five elements' mean surface energies within 21% of measurement; compounds' are untested."}, "notes": ["The surface stress is rough: in our test on one face of a metal, it went from 0.8 to 1.9 N/m with the mesh and the thickness.", "The cut leaves half of one plane on each side, and a face that ends in a whole plane can have very different values.", "The cut breaks 19.7 La–Ge (3.17 to 3.32 Å), 5.9 Ge–Ge (2.56 Å), 5.9 Ti–Ge (2.62 Å) and 2.0 Ti–Ti (2.97 Å) bonds per nm², for the two new faces together.", "The slab's two sides differ, so its energy and stress are their means, and any pair of numbers is in the order of the terminations.", "The slab is bare and stoichiometric. A learned potential (PET-OMat) chose its cut and starting positions, from which r²SCAN relaxed it, with its middle held. A reconstruction may have been missed, and no other thickness was tried."], "values": {"mean_surface_energy_J_per_m2": 1.36, "work_function_eV": [4.38, 4.2], "mean_tensile_surface_stress_averaged_over_directions_N_per_m": 1.1, "outer_atoms_move_out_from_slab_middle_A": [{"Ge": -0.02}, {"Ge": -0.07}]}, "structure": {"cell": {"a": 6.298, "c": 5.945}, "sites": [["La", "2c", "1/3", "2/3", 0.25], ["Ti", "2a", 0, 0, 0], ["Ge", "6h", 0.8024, 0.6048, 0.25]], "relaxed_in": "r²SCAN", "starting_structure": "a calculated one from the Materials Project", "slab": {"atoms": 60, "thickness_A": 12.1, "surface_cell": {"a": 8.66, "b": 12.42, "gamma": 70.8}}}, "ground_state": {"method": "r²SCAN", "program": "dft", "energy_above_hull_meV_per_atom": 0, "magnetic_order": "none"}, "notes_on_the_results": {"notes": ["Another cut of this face gives 1.29 J/m², as the mean of its two sides."]}, "run_times": {"this_property": ["The learned potential PET-OMat, first guess at the structure, which DFT may not use (10 atoms): 8 s on 4 vCPUs (AMD EPYC).", "The learned potential PET-OMat, screening and relaxations of candidate slabs, 3 runs (at most 112 atoms): from 27 s (1 face) to 3.7 min (12 faces) on 16 vCPUs, summing to 4.8 min.", "r²SCAN relaxation in a fixed cell, 5 runs (cell with vacuum): from 35 s (30 atoms, 36 k-points, 5 steps) to 4.0 min (60 atoms, 15 k-points, 6 steps) on 16 vCPUs (AMD EPYC), summing to 9.5 min.", "r²SCAN single point, 8 runs: from 32 s (20 atoms, 495 k-points) to 3.6 min (60 atoms, 35 k-points, cell with vacuum) on 16 vCPUs (AMD EPYC), summing to 13 min.", "r²SCAN single point, 2 runs (10 atoms): 26 s (891 k-points) and 2.2 min (1,080 k-points) on 4 vCPUs (AMD EPYC).", "Together these used 7.5 vCPU-hours.", "These runs were for 5 cuts of its faces together."]}}